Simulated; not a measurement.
{"formula": "Ag2GeS3", "space_group": "Cmc2_1", "property": "point defect", "of": {"defect": "interstitial Ag"}, "method": {"name": "HSE06 supercell at one k-point, with the atoms held where r²SCAN left them after a search in PBEsol, and corrected for its size", "program": "VASP 6.6.1, with our DFT code for the band gap and the permittivities, and pydefect 0.10.1 for the correction", "known_error": "This sort of defect wasn't checked systematically, but donors' levels deeper than 0.1 eV were 0.3 eV from measured ones on average, and anion vacancies' 0.5 eV."}, "notes": ["Charges from +3 to −1 were calculated, in a supercell of 48 atoms whose images lie 9.5 Å apart. There, at one mean-value k-point, away from Γ, VASP relaxed nine defect structures with PBEsol, and then, with r²SCAN, the best at each charge that the defect held. A relaxation stops, often at its first step in the second functional, once it is predicted to gain under 4 meV more in the first or 8 meV in the second, and that gain is counted. One that runs out of steps may have up to 50 meV left. The size correction (after Kumagai and Oba) uses a static permittivity of 9.7 to 11.6 by axis.", "Where Ag has a partly filled d or f shell, its levels are less sure, since its structures and spins are r²SCAN's, and a hybrid too can misplace such a shell.", "Only its likeliest places were calculated, so a lower one may have been missed. Only the nearest neighbours are listed, so longer bonds may be left out.", "The remaining notes are on the crystal's structure and ground state.", "r²SCAN puts Cu's and Ag's filled d levels too high, so such a compound's gap is typically 0.6 to 1.1 eV too narrow, and can close."], "caution": "Some of these results are doubtful; see the notes after them.", "values": {"host_band_gap_eV": 1.64, "stable_charges": [1, -1], "further_charges_may_be_stable": true, "transition_levels": [{"charges": "+1/-1", "above_valence_band_eV": 1.53, "below_conduction_band_eV": 0.1}]}, "structure": {"cell": {"a": 11.814, "b": 7.04, "c": 6.451}, "sites": [["Ag", "8b", 0.1549, 0.1475, 0], ["Ge", "4a", 0, 0.3407, 0.4713], ["S", "4a", 0, 0.3592, 0.8348], ["S", "8b", 0.1565, 0.1956, 0.3889]], "relaxed_in": "r²SCAN", "starting_structure": "a calculated one from the Materials Project"}, "ground_state": {"method": "r²SCAN", "program": "our DFT code", "energy_above_hull_meV_per_atom": 5, "magnetic_order": "none"}, "notes_on_the_results": {"notes": ["VASP then ran HSE06 on four of the defect's structures and on the perfect cell, with the atoms held. Those are the states that were stable in r²SCAN or might become so, and the hybrid hasn't tested any other charge. The valence-band top is the perfect cell's highest level, moved by r²SCAN's step from its k-point to the true top, and the gap of 1.6 eV is HSE06's by our DFT code.", "As the Fermi level rises through the gap, the defect's charge goes from +1 to −1. (+1/−1) lies 1.53 eV above the valence-band top and 0.10 eV below the conduction-band bottom. It takes more than one electron at once, but there the charge 0 lies 0.08 eV higher by a hydrogen-like estimate, so near that a negative U isn't shown.", "Counting from the valence-band top, the study from r²SCAN's energies, in the same gap, has (+1/−1) at 1.46 eV.", "At a charge of +1, it has 5 S at 2.65 to 3.04 Å, 4 Ag at 2.78 to 2.91 Å and 2 Ge at 2.89 to 3.07 Å. At a charge of −1, it has 4 S at 2.50 to 2.89 Å and 2 Ag at 2.80 to 2.91 Å, and one Ag atom has moved 0.9 Å off its site.", "The level (+1/−1) lies so near the conduction-band bottom that the charge −1 may not be stable.", "The remaining notes are on the crystal's structure and ground state.", "The crystal lies 5 meV per atom above another structure of this formula, one from our own calculations in space group Cc."]}, "run_times": {"this_property": ["Our DFT code, r²SCAN single point (12 atoms, 36 k-points): 9 s on 4 vCPUs (AMD EPYC).", "Our DFT code, HSE06 single point with band energies (12 atoms, 64 k-points, bands at 1 k-point): 72 s on 16 vCPUs (AMD EPYC).", "Our DFT code, r²SCAN single point with band energies (12 atoms, 105 k-points, bands at 4 k-points): 18 s on 4 vCPUs (AMD EPYC).", "Our DFT code, r²SCAN DFPT Γ-point phonons, permittivity and Born charges with their ground state (12 atoms, 96 k-points, further k-points of its own for the field's response): 1.7 min on 16 vCPUs (AMD EPYC).", "pydefect, finite-size charge corrections, 19 runs: 2 to 3 s each on 4 vCPUs, summing to 42 s.", "Its runs, timed or not, include those on the perfect crystal, and the semilocal search for the defect's structures."]}}